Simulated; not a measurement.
{"property": "hyperfine couplings of a paramagnetic defect, as ESR and ENDOR would see them", "host": "silicon", "formula": "Si", "defect": "Ga on a site of Si next to Se on a site of Si", "symbol": "Ga_Si–Se_Si", "charge": 0, "spin_S": "1/2", "method": "Every coupling is calculated by DFT, and not measured, in the plane-wave PAW program VASP 6.6.1 (a patched build), with the tensors as in Szász, Hornos, Marsman and Gali (Phys. Rev. B 88, 075202). Each is under its method's name: the screened hybrid HSE06; DD-PBE0, an unscreened hybrid with a share of 1/ε∞ = 0.089 of exact exchange (with ε∞ from HSE06 in our DFT code); the meta-GGA r²SCAN; or the GGA PBEsol. With less exact exchange a trapped carrier tends to spread further. The cell has 216 sites, on r²SCAN's lattice from our DFT code, with the Γ point alone, a cutoff of 280 eV and the PAW files Ga_GW, Se_GW and Si_GW. The starting structure and the spin came from an earlier search over sites, shapes and spins, in r²SCAN and HSE06 in our DFT code. HSE06 relaxed it at that spin, aiming at forces under 0.05 eV/Å. Each method was then made self-consistent at that one structure and spin, from HSE06's orbitals. To show the one k-point's error, which is probably smaller in the hybrids, PBEsol was also run on a 2×2×2 Monkhorst–Pack mesh. It leaves out the frozen core's polarisation at Ga, Se and Si. No quadrupole coupling is given for Ga, as the field gradient there depends too much on the PAW file or on spin–orbit coupling. The calculation is scalar-relativistic, with no spin–orbit coupling, and so has no g shift and no orbital term. It has no vibrations either. Nuclear spins, moments and abundances are from EasySpin's table, after Stone (IAEA INDC(NDS)-0658 and 0650).", "lab_check": "For nuclei other than transition-metal guests' own, the method passed its check against 73 measured couplings of 45 centres: HSE06's median error in a coupling's size was 7%, with 65 within 30%. DD-PBE0's was 7%, r²SCAN's 10% and PBEsol's 19%. HSE06's median error in 16 measured quadrupole couplings' sizes was 8%, and 58 of 71 centres had the point group of their source's model. Signs weren't checked, and many of the measured values were read from abstracts or from others' tables. Another 8 measured centres have no finished calculation.", "known_error": "In tests in HSE06 on a few centres, the largest coupling of the atom with the most spin changed by up to 7% in a cell twice as large (5 centres, in SiC, AlN, Si₃N₄ and HfO₂), by up to 3% with a higher cutoff and finer grids (9 centres), and by under 1% when relaxed further (10). In the first two of those tests, weaker couplings changed by up to 11% and 6%. All of those were at the Γ point. For five more centres in smaller cells of InGaZnO₄, In₂O₃ and ZnO, three of them at a mean-value point, the higher cutoff and finer grids changed none by over 4%. In narrower gaps the spin reaches further, and the errors are larger: for Se⁺ in Si, in PBEsol, 512 sites on a mesh changed the nearest Si's coupling by about 20%, and a weaker one by over a factor of two. Each PAW file was tested on a few small radicals or free ions, against all-electron X2C in PySCF in the same functional, with the coupling's operator by our own code. Each isotope below has VASP's error in a for the worst test with s-like spin, and for the worst with pure p or d spin, whose a comes from polarisation alone, where there was such a test. Those errors are percentages of the all-electron HSE06 value, and a positive one lies on the side away from zero. With p or d spin, much of r²SCAN's and PBEsol's difference from HSE06 in a is this error in the core's treatment, so b and the atoms' spins compare the functionals more fairly. The field gradients weren't tested in that way. Quadrupole couplings of B, Zn, Ga, Ge and In may be somewhat off. Searching 61 defects again, with three times the random moves, found a lower state at 7 of their 183 stable charges (4%).", "definitions": "Couplings are for H = S·A·I, with the state's whole spin S, and include the sign of the isotope's magnetic moment. The isotropic part a is the contact term. The axial part b is half of the dipolar principal value of largest size, so an axial tensor has a + 2b along its axis and a − b across it. At g = 2, 28.0 MHz splits a line by 1 mT. Vzz is the electric field gradient's principal value of largest size, and η is |Vxx − Vyy|/|Vzz|. In the methods other than HSE06, b and Vzz are from the principal values whose axes lie nearest to HSE06's. An atom's spin is the net spin, in electrons, of all the space that is nearer to it than to any other atom, so a vacancy's is shared among its neighbours. The parts by angular momentum are those within its PAW sphere, which misses much of a diffuse orbital and can take in some of a neighbour's. Places are in Å from the defect's middle. They and the axes are in the Cartesian frame of the primitive cell below. A small v is a vacancy.", "notes": ["In HSE06 21% of the net spin lies on the half of the cell's atoms that are furthest from the defect and from its main spins, so its couplings probably depend on the cell's size."], "structure_in_HSE06": {"in_words": "One Ga lies on a 4-fold site of Si, with 3 Si at 2.38 Å and 1 Se at 2.63 Å. One Se lies on a 4-fold site of Si, with 3 Si at 2.49 Å and 1 Ga at 2.63 Å. Those two atoms are 2.63 Å apart.", "atoms_as_element_x_y_z_spin": ["Ga -0.76 -0.76 0.76 0.03", "Se 0.76 0.76 -0.76 0.04", "Si 0.76 -2.05 2.05 0.00", "Si -2.05 0.76 2.05 0.00", "Si -2.05 -2.05 -0.76 0.00", "Si 2.15 2.15 0.76 0.11", "Si 2.15 -0.76 -2.15 0.11", "Si -0.76 2.15 -2.15 0.11"]}, "spin_on_all_atoms_by_element": {"HSE06": {"Ga": 0.03, "Se": 0.04, "Si": 0.94}, "DD-PBE0": {"Ga": 0.03, "Se": 0.04, "Si": 0.94}, "r²SCAN": {"Ga": 0.02, "Se": 0.03, "Si": 0.95}, "PBEsol": {"Ga": 0.03, "Se": 0.04, "Si": 0.94}, "PBEsol on the mesh": {"Ga": 0.02, "Se": 0.04, "Si": 0.94}}, "isotopes": {"⁷⁷Se": {"I": "1/2", "γ/2π_MHz/T": 8.157, "natural_abundance_percent": 7.63, "tests_on_radicals": {"with s-like spin": {"all_electron_a_in_HSE06_MHz": 1098, "VASP's_error_percent": {"HSE06": 2, "r²SCAN": -3, "PBEsol": 5}}, "with pure p spin": {"all_electron_a_in_HSE06_MHz": -26.3, "VASP's_error_percent": {"HSE06": 36, "r²SCAN": 220, "PBEsol": -86}}, "VASP's_error_in_b_in_HSE06_percent": 2}}, "⁶⁹Ga": {"I": "3/2", "γ/2π_MHz/T": 10.248, "Q_barn": 0.171, "natural_abundance_percent": 60.108, "tests_on_radicals": {"with s-like spin": {"all_electron_a_in_HSE06_MHz": 1783, "VASP's_error_percent": {"HSE06": 1, "r²SCAN": -4, "PBEsol": 1}}, "with pure p spin": {"all_electron_a_in_HSE06_MHz": -310, "VASP's_error_percent": {"HSE06": 6, "r²SCAN": 39, "PBEsol": 2}}, "VASP's_error_in_b_in_HSE06_percent": 3}}, "²⁹Si": {"I": "1/2", "γ/2π_MHz/T": -8.465, "natural_abundance_percent": 4.6832, "tests_on_radicals": {"with s-like spin": {"all_electron_a_in_HSE06_MHz": -416, "VASP's_error_percent": {"HSE06": 1, "r²SCAN": -5, "PBEsol": 2}}, "with pure p spin": {"all_electron_a_in_HSE06_MHz": -145, "VASP's_error_percent": {"HSE06": 3, "r²SCAN": -15, "PBEsol": 8}}, "VASP's_error_in_b_in_HSE06_percent": -1}}}, "about_the_shells": "No symmetry was imposed on the runs. The approximate point group has those of the crystal's operations that keep the nearby atoms within 0.07 Å (0.2 Å in a flexible network, if its bonds match), and the main spins and their couplings within 15%, in HSE06 or on a mesh if one was run. Spins and tensors are averaged over it, since the supercell and its k-point often have less symmetry than the defect. Where they split like nuclei by more than that, the group found is too low. A shell is the nuclei of one element that lie about as far from the defect's middle and whose principal values match within about 5% of the largest, by symmetry or by chance. Its values are their mean, and its place, neighbours and axis are those of one of them. Only the defect's own atoms, those with the most spin and the most strongly coupled are given, and none that lies nearly as close to the defect's image in the next cell. The values are for one frozen structure, whose spin can be gathered on fewer atoms than ESR finds. A real centre that hops or tunnels between like distortions shows their average, and one on another of the host's sites may differ.", "approximate_point_group": "C3v", "shells": [{"nucleus": "⁷⁷Se", "count": 1, "role": "the defect's own", "place_Å": "0.76 0.76 -0.76", "from_the_nearest_atom_with_the_most_spin_Å": 2.49, "neighbours": "3 Si at 2.49 Å and 1 Ga at 2.63 Å", "spin_on_each_atom": {"HSE06": 0.035, "DD-PBE0": 0.038, "r²SCAN": 0.029, "PBEsol": 0.039, "PBEsol on the mesh": 0.04}, "spin_in_its_sphere_in_HSE06": {"s": 0.038, "p": -0.013, "d": 0.002}, "isotropic_a_MHz": {"HSE06": 1311, "DD-PBE0": 1190, "r²SCAN": 1212, "PBEsol": 1003, "PBEsol on the mesh": 986}, "axial_b_MHz": {"HSE06": 15.1, "DD-PBE0": 11.8, "r²SCAN": 16.0, "PBEsol": 7.68, "PBEsol on the mesh": 7.58}, "principal_values_in_HSE06_MHz": [1341, 1296, 1296], "axis_of_b_in_HSE06": "0.58 0.58 -0.58"}, {"nucleus": "⁶⁹Ga", "count": 1, "role": "the defect's own", "place_Å": "-0.76 -0.76 0.76", "from_the_nearest_atom_with_the_most_spin_Å": 4.11, "neighbours": "3 Si at 2.38 Å and 1 Se at 2.63 Å", "spin_on_each_atom": {"HSE06": 0.026, "DD-PBE0": 0.026, "r²SCAN": 0.024, "PBEsol": 0.025, "PBEsol on the mesh": 0.024}, "spin_in_its_sphere_in_HSE06": {"s": 0.001, "p": 0.014}, "isotropic_a_MHz": {"HSE06": 7.24, "DD-PBE0": 7.35, "r²SCAN": 7.96, "PBEsol": 8.85, "PBEsol on the mesh": 9.23}, "axial_b_MHz": {"HSE06": 5.85, "DD-PBE0": 6.03, "r²SCAN": 5.71, "PBEsol": 5.92, "PBEsol on the mesh": 5.69}, "principal_values_in_HSE06_MHz": [18.9, 1.39, 1.39], "axis_of_b_in_HSE06": "0.58 0.58 -0.58"}, {"nucleus": "²⁹Si", "count": 3, "role": "the one with the most spin in HSE06", "place_Å": "-0.76 2.15 -2.15", "neighbours": "3 Si at 2.34 Å and 1 Se at 2.49 Å", "spin_on_each_atom": {"HSE06": 0.111, "DD-PBE0": 0.103, "r²SCAN": 0.112, "PBEsol": 0.088, "PBEsol on the mesh": 0.088}, "spin_in_its_sphere_in_HSE06": {"s": 0.004, "p": 0.036, "d": 0.001}, "isotropic_a_MHz": {"r²SCAN": -33.5, "PBEsol": -16.6, "PBEsol on the mesh": -23.4}, "axial_b_MHz": {"HSE06": -11.6, "DD-PBE0": -11.0, "r²SCAN": -12.0, "PBEsol": -9.35, "PBEsol on the mesh": -9.33}, "principal_values_in_HSE06_MHz": [-48.7, -14.0, -13.9], "axis_of_b_in_HSE06": "0.58 -0.57 0.57"}, {"nucleus": "²⁹Si", "count": 6, "place_Å": "0.70 6.15 4.75", "from_the_nearest_atom_with_the_most_spin_Å": 5.83, "neighbours": "4 Si at 2.36 Å", "spin_on_each_atom": {"HSE06": 0.008, "DD-PBE0": 0.008, "r²SCAN": 0.008, "PBEsol": 0.007, "PBEsol on the mesh": 0.008}, "spin_in_its_sphere_in_HSE06": {"s": 0.002, "p": 0.001}, "isotropic_a_MHz": {"HSE06": -19.2, "DD-PBE0": -18.9, "r²SCAN": -18.8, "PBEsol": -19.7, "PBEsol on the mesh": -16.0}, "axial_b_MHz": {"HSE06": -0.5, "DD-PBE0": -0.48, "r²SCAN": -0.54, "PBEsol": -0.41, "PBEsol on the mesh": -0.5}, "principal_values_in_HSE06_MHz": [-20.2, -18.8, -18.6], "axis_of_b_in_HSE06": "0.76 -0.47 -0.44"}, {"nucleus": "²⁹Si", "count": 3, "place_Å": "6.15 6.14 -0.70", "from_the_nearest_atom_with_the_most_spin_Å": 5.84, "neighbours": "4 Si at 2.36 Å", "spin_on_each_atom": {"HSE06": 0.004, "DD-PBE0": 0.004, "r²SCAN": 0.005, "PBEsol": 0.005, "PBEsol on the mesh": 0.005}, "spin_in_its_sphere_in_HSE06": {"s": 0.002, "p": 0.001}, "isotropic_a_MHz": {"HSE06": -17.0, "DD-PBE0": -17.2, "r²SCAN": -16.8, "PBEsol": -18.6, "PBEsol on the mesh": -14.6}, "axial_b_MHz": {"HSE06": -0.27, "DD-PBE0": -0.27, "r²SCAN": -0.29, "PBEsol": -0.25, "PBEsol on the mesh": -0.27}, "principal_values_in_HSE06_MHz": [-17.5, -16.8, -16.7], "axis_of_b_in_HSE06": "0.65 0.65 -0.40"}, {"nucleus": "²⁹Si", "count": 6, "place_Å": "2.06 4.78 3.39", "from_the_nearest_atom_with_the_most_spin_Å": 3.72, "neighbours": "4 Si at 2.35 to 2.36 Å", "spin_on_each_atom": {"HSE06": 0.013, "DD-PBE0": 0.013, "r²SCAN": 0.013, "PBEsol": 0.013, "PBEsol on the mesh": 0.011}, "spin_in_its_sphere_in_HSE06": {"s": 0.002, "p": 0.001, "d": 0.001}, "isotropic_a_MHz": {"HSE06": -15.8, "DD-PBE0": -14.9, "r²SCAN": -15.5, "PBEsol": -13.1, "PBEsol on the mesh": -10.9}, "axial_b_MHz": {"HSE06": -0.78, "DD-PBE0": -0.73, "r²SCAN": -0.82, "PBEsol": -0.62, "PBEsol on the mesh": -0.5}, "principal_values_in_HSE06_MHz": [-17.4, -15.5, -14.5], "axis_of_b_in_HSE06": "0.93 0.15 0.35"}, {"nucleus": "²⁹Si", "count": 3, "place_Å": "4.79 -0.67 0.67", "from_the_nearest_atom_with_the_most_spin_Å": 3.86, "neighbours": "4 Si at 2.35 to 2.36 Å", "spin_on_each_atom": {"HSE06": 0.009, "DD-PBE0": 0.008, "r²SCAN": 0.009, "PBEsol": 0.009, "PBEsol on the mesh": 0.009}, "spin_in_its_sphere_in_HSE06": {"s": 0.001, "p": 0.001}, "isotropic_a_MHz": {"HSE06": -10.6, "DD-PBE0": -9.55, "r²SCAN": -10.9, "PBEsol": -8.12, "PBEsol on the mesh": -8.46}, "axial_b_MHz": {"HSE06": -0.66, "DD-PBE0": -0.64, "r²SCAN": -0.77, "PBEsol": -0.59, "PBEsol on the mesh": -0.62}, "principal_values_in_HSE06_MHz": [-11.9, -10.0, -9.83], "axis_of_b_in_HSE06": "0.75 0.47 -0.47"}, {"nucleus": "²⁹Si", "count": 3, "place_Å": "0.69 6.15 -0.69", "from_the_nearest_atom_with_the_most_spin_Å": 4.49, "neighbours": "4 Si at 2.36 Å", "spin_on_each_atom": {"HSE06": 0.001, "DD-PBE0": 0.001, "r²SCAN": 0.001, "PBEsol": 0.002, "PBEsol on the mesh": 0.002}, "spin_in_its_sphere_in_HSE06": {"s": 0.001}, "isotropic_a_MHz": {"HSE06": -10.2, "DD-PBE0": -10.8, "r²SCAN": -10.5, "PBEsol": -13.4, "PBEsol on the mesh": -11.0}, "axial_b_MHz": {"HSE06": 0.07, "DD-PBE0": 0.06, "r²SCAN": 0.09, "PBEsol": 0.05, "PBEsol on the mesh": 0.06}, "principal_values_in_HSE06_MHz": [-10.3, -10.2, -10.0], "axis_of_b_in_HSE06": "0.71 0.03 -0.71"}], "agreement_between_methods": {"about": "Each is against HSE06. The overlap is 1 − Σ|s − s′|/Σ(|s| + |s′|) over all atoms, and is 1 where their spins are the same. The counts and the mean are over the shells above that have a principal value of 5 MHz or more in HSE06, and the mean is of the changes' sizes, in the principal value whose axis lies nearest to that of HSE06's largest.", "DD-PBE0": {"overlap_of_the_atoms'_spins": 0.98, "shells_with_the_same_sign_of_a": "8 of 8", "same_strongest_shell": true, "mean_change_in_the_largest_principal_value_percent": 6}, "r²SCAN": {"overlap_of_the_atoms'_spins": 0.97, "shells_with_the_same_sign_of_a": "8 of 8", "same_strongest_shell": true, "mean_change_in_the_largest_principal_value_percent": 5}, "PBEsol": {"overlap_of_the_atoms'_spins": 0.92, "shells_with_the_same_sign_of_a": "8 of 8", "same_strongest_shell": true, "mean_change_in_the_largest_principal_value_percent": 18}}, "host_crystal": {"space_group": "Fd-3m", "primitive_cell_Å": ["0.0000 2.7221 -2.7221", "-2.7221 -2.7221 0.0000", "0.0000 2.7221 2.7221"], "supercell_matrix": [[-3, -6, -3], [-3, 0, 3], [-3, 0, -3]], "nearest_image_Å": 16.3}, "run_times": ["a rough start in PBEsol or PBEsol+U, an HSE06 relaxation, and the couplings in HSE06 and then in the three other methods, and in PBEsol on a mesh, in VASP (216 atoms): 4,863 s on 32 vCPUs (AMD EPYC)."]}